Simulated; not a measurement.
{"formula": "Ce2WMoN6", "space_group": "P2_1/c", "property": "Bader charges", "method": {"name": "r²SCAN, with Bader's analysis of the density", "program": "our DFT code", "known_error": "In our tests on over 100 crystals, our DFT code's and VASP's mean charges of an element differed by 0.01 e in the median, and by about 0.3 e at most, in perchlorates, where our DFT code's match a calculation with all the electrons."}, "notes": ["A Bader charge is not an oxidation state: in a salt it's usually smaller, and in an alloy it also counts how the atoms share the space.", "Our own script averages the atoms' charges, and gives any maximum of the density on a bond between two like atoms of a non-metal or metalloid to those atoms.", "Electrons between the atoms, as in an electride, count as an atom's unless the density has a maximum there.", "The values leave out spin–orbit coupling.", "The remaining notes are on the crystal's structure and ground state.", "r²SCAN leaves the 4f electron of trivalent Ce at the Fermi level, which can make an insulator a metal. A partly filled 4f shell has several states in r²SCAN, and a calculation can end in one that is up to 0.1 eV per atom above the lowest."], "values": {"mean_charges_e": {"Ce": 2.08, "W": 2.5, "Mo": 2.21, "N": -1.48}, "mean_basin_volumes_Å3": {"Ce": 15.9, "W": 9.6, "Mo": 9.6, "N": 11.7}}, "structure": {"cell": {"a": 5.509, "b": 5.599, "c": 9.593, "beta": 125.03}, "sites": [["Ce", "4e", 0.2468, 0.048, 0.7503], ["W", "2a", 0, 0, 0], ["Mo", "2d", 0.5, 0, 0.5], ["N", "4e", 0.1577, 0.2002, 0.4603], ["N", "4e", 0.2606, 0.6984, 0.46], ["N", "4e", 0.326, 0.0177, 0.2492]], "relaxed_in": "r²SCAN", "starting_structure": "a calculated one from the Alexandria database"}, "ground_state": {"method": "r²SCAN", "program": "our DFT code", "energy_above_hull_meV_per_atom": 1, "magnetic_order": "none"}, "run_times": {"this_property": ["Our DFT code, r²SCAN single point with Bader charges (20 atoms, 378 k-points): 46 s on 16 vCPUs (AMD EPYC)."]}}